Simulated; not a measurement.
{"step": "SiCl* + H* → HCl* + Si*", "face": "hexagonal MoSi₂(10-11)", "about": "Part of a network of reactions for the thermal atomic layer deposition of MoSi2 on itself. The slab was cut from the crystal at rev-vdW-DF2's lattice (a = 4.612, c = 6.600 Å), and is 6.8 Å thick, with its lowest 45% of atoms held and Si outermost. In rev-vdW-DF2 it had the lowest surface energy, by only 0.7%, of 24 endings of 6 low-index faces that aren't polar, each in its smallest cell, at chemical potentials midway between those of the film's equilibria with its two neighbouring solids. In rev-vdW-DF2's tests of this slab with Cl, CO and an adatom, a finer k-mesh than the energies' moved an energy of adsorption by up to 0.02 eV (1.5%), a wider cell (where the site was the same) by 0.02 eV (1.3%), and more held layers by 0.03 eV (2.0%), where the percentages are of those energies' mean size. The solid MoSi2 of a cycle's reactions is the usual form, against which this one's static energy is +0.028 eV an atom in rev-vdW-DF2. The film is taken to be this form of the crystal, though it may grow in another, or be amorphous.", "method": "Plane-wave PAW DFT in our DFT code. rev-vdW-DF2 made the structures and vibrations, from starts that learned potentials proposed, and r²SCAN+rVV10, optB88-vdW and RPBE are single points on those structures. optB88-vdW is close kin to rev-vdW-DF2, so their agreement shows little, and RPBE has no dispersion, so it binds large fragments too weakly. A star marks what is adsorbed. Each fragment is alone in its cell on a clean face, where a film that grows is crowded and rough. Energies are electronic, with no zero-point energy unless they say so. The slab is Mo18Si42, with its lowest 27 atoms held, in a cell of 1.07 nm² by 22.5 Å, with a dipole correction. Its k-mesh is 2×2 shifted for structures and 3×3 for energies, which are extrapolated from a Gaussian smearing of 0.2 eV. Each energy had a search for lower electronic states. rev-vdW-DF2's also tested for a magnet, and the other methods have spin only where it found one. Wavenumbers are with the slab held still, so by the reduced mass the stretch of a bond to one of its atoms is too low, by up to about half where that atom is much the lighter. Reactants and products are each at their lowest found, and apart, from runs that aren't among those timed here. Atoms count as bonded within 1.22 times the sum of their covalent radii plus 0.1 Å, and hollows of different stacking aren't told apart.", "search": "The learned potential PET-MAD began 18 scans and 40 guesses with the bonds half made, and refined the lowest, which it also tried at 24 other places. Another learned potential climbed from 32 copies of the lowest tops. DFT tried 4 of the lowest paths, and a lower one may exist. Moves between sites and conformers are taken to be faster than the step. One calculator jumped between all these structures, which is the likely cause of any warning on its trajectory's energy.", "known_errors": ["Against 15 barriers of small molecules on Ru, Rh, Ir and NiAl, derived from measurements (three are those of functionals that match molecular beams, one of them RPBE), the mean absolute error was 0.41 eV (46% of the mean size) in rev-vdW-DF2, 0.50 (55%) in r²SCAN+rVV10, 0.35 (39%) in optB88-vdW and 0.16 (18%) in RPBE. On average rev-vdW-DF2 put the 7 from the gas 0.56 eV (77%) too low, the 5 splittings on the surface 0.29 eV (31%) too low and the 3 recombinations 0.28 eV (22%) too high. In rev-vdW-DF2, 29 differences between them of over 0.2 eV (0.87 on average) were 58% off, and 86% had the right sign. So rev-vdW-DF2 missed our pass mark (0.2 eV and 25%, with differences under 50% off and 85% right in sign). RPBE met it. Trends between faces are barely tested. No measured case had a halogen, a precursor or a large ligand, or was on Mo or a silicide.", "A random 162 steps were searched again on PET-MAD alone, about three times as hard and from another seed. In rev-vdW-DF2 its top was over 0.1 eV lower (about 14% of a typical barrier) in 24, and that much higher in 11. Only 10 of the lower ones were converged saddles that lead to the products, and those were at most 0.5 eV lower.", "As a test of the program alone, VASP made r²SCAN+rVV10 single points on the same structures for 1099 steps of smaller fragments without spin. Its barriers differed from our DFT code's by a mean 0.004 eV (0.6% of their mean size), and by at most 0.03."], "outcome": "The top is a saddle that was converged on DFT's forces, with a negative curvature along its mode. DFT relaxations from its two sides gave the structures before and after it. Those could stop at 0.05 eV/Å, so either may be a shelf and no true minimum.", "top_above_the_reactants_eV": {"rev-vdW-DF2": 1.74, "r²SCAN+rVV10": 1.96, "optB88-vdW": 1.79, "RPBE": 1.68, "range": "0.28 eV, 16% of their mean size (0.22 eV without RPBE)"}, "reaction_energy_eV": {"rev-vdW-DF2": 1.31, "r²SCAN+rVV10": 1.44, "optB88-vdW": 1.31, "RPBE": 1.16, "range": "0.28 eV, 21% of their mean size (0.13 eV without RPBE)", "signs": "agree"}, "rates": {"about": "By transition-state theory, at kT/h over the highest in free energy of the top and the two sides, with no tunnelling, diffusion or count of equivalent paths. Where two fragments meet, a constant is per site, and is to be multiplied by both coverages. The adsorbate's atoms vibrate harmonically on a rigid slab, with imaginary modes and those under 50 cm⁻¹ raised to that, which understates the entropy of what is loosely bound.", "°C": [200, 300, 400], "forward": {"rev-vdW-DF2_zero_point_change_to_the_top_eV": -0.04, "rev-vdW-DF2_prefactor_over_the_top_at_300_°C_per_s": "9.1e+12", "log10_rate_constant_per_s": {"rev-vdW-DF2": [-5.2, -2.0, 0.3], "r²SCAN+rVV10": [-7.5, -3.9, -1.4], "optB88-vdW": [-5.8, -2.4, -0.1], "RPBE": [-4.5, -1.4, 0.7], "range": [3.0, 2.5, 2.1], "range_without_RPBE": [2.3, 1.9, 1.7]}}, "backward": {"rev-vdW-DF2_zero_point_change_to_the_top_eV": -0.03, "rev-vdW-DF2_prefactor_over_the_top_at_300_°C_per_s": "4.4e+11", "log10_rate_constant_per_s": {"rev-vdW-DF2": [7.4, 8.1, 8.6], "r²SCAN+rVV10": [6.5, 7.3, 8.0], "optB88-vdW": [6.8, 7.6, 8.2], "RPBE": [6.5, 7.4, 8.0], "range": [0.9, 0.8, 0.6], "range_without_RPBE": [0.9, 0.8, 0.6]}}}, "in_rev-vdW-DF2": {"apart": {"SiCl*": "Si to 2 Mo and 3 Si", "H*": "H to 1 Mo and 1 Si", "HCl*": "no bond to the slab", "Si*": "Si to 1 Mo and 4 Si"}, "along_the_path": {"before": {"eV_against_the_top_on_the_structures_mesh": -1.61, "parting_Si1–Cl2_Å": 2.09, "forming_Cl2–H3_Å": 3.16, "bonded": "Si to 2 Mo and 3 Si; H to 1 Si"}, "top": {"eV_against_the_top_on_the_structures_mesh": 0.0, "parting_Si1–Cl2_Å": 2.82, "forming_Cl2–H3_Å": 1.39, "bonded": "Si to 2 Mo and 3 Si"}, "after": {"eV_against_the_top_on_the_structures_mesh": -0.08, "parting_Si1–Cl2_Å": 4.87, "forming_Cl2–H3_Å": 1.31, "bonded": "Si to 2 Mo and 3 Si"}}, "at_the_top": {"bonds_to_the_slab_Å": {"Si1–Si(s)": [2.39, 2.6, 2.86], "Si1–Mo(s)": [2.56, 2.6]}, "own_bonds_Å": {"Cl2–H3": 1.39}, "bader_charge_e": -0.02, "bader_charges_e": {"Si1": 0.08, "Cl2": -0.34, "H3": 0.24}, "work_function_eV": {"clean": 5.07, "with_it": 5.01}, "d_band_centre_of_the_bonded_atoms_when_clean_eV": -0.19, "largest_move_of_a_slab_atom_Å": 0.28, "wavenumbers_cm-1": "64i 34 86 197 237 257 443 576 1606", "structure_Å": "Si1 0.00 0.00 0.37; Cl2 1.48 -0.18 2.76; H3 2.49 -0.60 1.91; Si(s) -1.17 -0.12 -2.24; Mo(s) 1.30 -0.67 -1.73; Mo(s) -0.11 2.11 -1.15; Si(s) -0.89 -2.05 -0.46; Si(s) -2.46 0.76 0.01"}}, "run_times": ["a search for a fragment's poses with the learned potential PET-MAD (62 atoms): 83 s on 16 vCPUs (AMD EPYC).", "a search for a step's saddles with the learned potential PET-MAD (63 atoms): 1,357 s on 16 vCPUs (Intel Xeon).", "rev-vdW-DF2 search for a saddle and its ends in our DFT code, with the learned potential PET-MAD choosing the steps, 2 runs (63 atoms): 267 to 391 s each on 16 vCPUs (AMD EPYC).", "rev-vdW-DF2 relaxation of a slab in our DFT code (60 atoms): 35 s on 16 vCPUs (Intel Xeon).", "rev-vdW-DF2 single point on a slab in our DFT code, with a search for lower electronic states, 3 runs (60 to 63 atoms): 17 to 202 s each on 16 vCPUs (AMD EPYC, Intel Xeon).", "r²SCAN+rVV10 single point on a slab in our DFT code, with a search for lower electronic states, 2 runs (60 to 63 atoms): 61 to 121 s each on 16 vCPUs (AMD EPYC, Intel Xeon).", "optB88-vdW single point on a slab in our DFT code, with a search for lower electronic states, 2 runs (60 to 63 atoms): 71 to 101 s each on 16 vCPUs (Intel Xeon).", "RPBE single point on a slab in our DFT code, with a search for lower electronic states, 2 runs (60 to 63 atoms): 22 to 34 s each on 16 vCPUs (AMD EPYC, Intel Xeon).", "searches for saddles and their ends with a learned potential, and not DFT (63 atoms): 30 s on one shared H100.", "rev-vdW-DF2 force constants of an adsorbate by finite differences in our DFT code (63 atoms): 108 s on 16 vCPUs (AMD EPYC)."]}